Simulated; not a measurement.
{"formula": "RbTmO2", "space_group": "R-3m", "property": "point defect", "of": {"defect": "F on O's site"}, "method": {"name": "HSE06 supercell at one k-point, with the atoms held where r²SCAN left them after a search in PBEsol, and corrected for its size", "program": "VASP 6.6.1, with our DFT code for the band gap and the permittivities, and pydefect 0.10.1 for the correction"}, "notes": ["Charges from +1 to −1 were calculated, in a supercell of 48 atoms whose images lie 9.6 Å apart. There, at one mean-value k-point, away from Γ, VASP relaxed ten defect structures with PBEsol, and then, with r²SCAN, the best at each charge that the defect held. A relaxation stops, often at its first step in the second functional, once it is predicted to gain under 4 meV more in the first or 8 meV in the second, and that gain is counted. One that runs out of steps may have up to 50 meV left. The size correction (after Kumagai and Oba) uses a static permittivity of 9.8 to 15.9 by axis.", "Only the nearest neighbours are listed, so longer bonds may be left out.", "The remaining notes are on the crystal's structure and ground state.", "Tm is calculated as trivalent, with its 4f electrons held in the core, so their moment and levels are left out. Its PAW file is pslibrary's, regenerated with an added f projector that was set by agreement with VASP.", "Tm's empty 4f level may really lie below the conduction band, and narrow the gap.", "The gap in r²SCAN is usually too narrow, unless a real 4f level lies inside it."], "caution": "Some of these results are doubtful; see the notes after them.", "values": {"host_band_gap_eV": 5.16, "stable_charges": [1, 0], "further_charges_may_be_stable": true, "transition_levels": [{"charges": "+1/0", "above_valence_band_eV": 5.12, "below_conduction_band_eV": 0.04, "kind": "shallow donor"}]}, "structure": {"cell": {"a": 3.413, "c": 19.455}, "sites": [["Rb", "3a", 0, 0, 0], ["Tm", "3b", 0, 0, 0.5], ["O", "6c", 0, 0, 0.2244]], "relaxed_in": "r²SCAN", "starting_structure": "a measured one from the Crystallography Open Database"}, "ground_state": {"method": "r²SCAN", "program": "our DFT code", "energy_above_hull_meV_per_atom": 0, "magnetic_order_without_4f_moments": "none"}, "notes_on_the_results": {"notes": ["VASP then ran HSE06 on two of the defect's structures and on the perfect cell, with the atoms held. Those are the states that were stable in r²SCAN or might become so, and the hybrid hasn't tested any other charge. The valence-band top is the perfect cell's highest level, moved by r²SCAN's step from its k-point to the true top, and the gap of 5.2 eV is HSE06's by our DFT code. The 4f electrons of Tm are held in the core, so any band edge, level or trapping that they would bring is left out.", "As the Fermi level rises through the gap, the defect's charge goes from +1 to 0. (+1/0) is shallow: no deeper state of its electron was found, and a hydrogen-like model with a calculated band mass of 0.56 free-electron masses binds it by roughly 0.041 eV. No negative state was found to be stable in the gap.", "Counting from the valence-band top, the study from r²SCAN's energies, in the same gap, has (+1/0) shallow, about 0.041 eV from the conduction-band bottom by a hydrogen-like model.", "At a charge of +1, it has 3 Tm at 2.42 Å and 3 Rb at 2.90 Å, where O had 3 Tm at 2.27 Å and 3 Rb at 2.89 Å.", "In HSE06 some of the charge is in a band at a charge of 0, so that state is left out.", "At a charge of −1 the extra electrons spread widely from each of the search's usual starting structures that settled in PBEsol, whose conduction band lies too low. So four distorted starting structures were relaxed again at a k-point where that band lies 0.32 eV higher. None gave a settled structure with those electrons localised in the gap. A DX centre isn't ruled out.", "These further numbers aren't settled. A state at a charge of 0 isn't counted, since some of the charge is in a band. If it is counted, then by HSE06's own states, at +1 and 0, (+1/0) lies 0.02 eV below the conduction-band bottom. The energy of so spread an electron depends on the cell. At its one k-point, the perfect crystal's lowest empty level lies 0.33 eV above the conduction-band bottom, and the electron gains up to 0.17 eV by exchange with itself.", "A shallow level's depth isn't the hybrid's own, since the model takes its mass and permittivity from the study in r²SCAN. HSE06 often makes so wide a gap too narrow, by a few tenths of an eV or, in the widest, by over 2 eV, so levels may lie further from one edge or both than is given, and one just inside the true gap may be missed.", "Another form of this crystal is 2 meV per atom lower, so this one may be unstable to a distortion that this supercell can't hold."], "on_the_method": {"known_error": "Twenty donors' levels were 0.13 eV from measured ones on average, but the eight deeper than 0.1 eV were 0.3 off and the worst 1.2."}}, "run_times": {"this_property": ["Our DFT code, r²SCAN single point (4 atoms, 196 k-points): 5 s on 4 vCPUs (Intel Xeon).", "Our DFT code, HSE06 single point with band energies (4 atoms, 100 k-points, bands at 1 k-point): 30 s on 16 vCPUs (Intel Xeon).", "Our DFT code, r²SCAN single point with band energies (4 atoms, 432 k-points, bands at 4 k-points): 6 s on 4 vCPUs (Intel Xeon).", "Our DFT code, r²SCAN DFPT Γ-point phonons, permittivity and Born charges with their ground state (4 atoms, 196 k-points, 256-point k-mesh for the field's response in a reduced basis, 672-point k-mesh for the sum of the electric susceptibility): 2.7 min on 4 vCPUs (Intel Xeon).", "pydefect, finite-size charge corrections, 10 runs: 2 to 3 s each on 4 vCPUs, summing to 23 s.", "Its runs, timed or not, include those on the perfect crystal, and the semilocal search for the defect's structures."]}}